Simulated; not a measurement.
{"formula": "KFe2As2", "space_group": "I4/mmm", "property": "electric field gradients and quadrupole couplings", "method": {"name": "r²SCAN", "program": "dft", "known_error": "In our tests on 74 crystals, none a known magnet or with a U, 83 quadrupole couplings lay typically 10% from the measured ones, but small ones can be far off, and in four salts with nearly degenerate d orbitals Fe's Mössbauer splittings were mostly 1.6 to 3 times too large."}, "notes": ["The gradients are for atoms at rest. Vzz is the tensor's principal value of largest size. A coupling is the size of eQVzz/h, for the isotope's tabulated quadrupole moment Q (Stone, IAEA, INDC(NDS)-0833, 2021).", "The remaining notes are on the crystal's structure and ground state.", "In square sheets of Fe in tetrahedra, r²SCAN gives moments that are too large, and often a gap. Real crystals with such sheets are mostly metals, with smaller moments or, as in FeSe and LiFeAs, no magnetic order.", "r²SCAN can choose the wrong magnetic order, or give one to a crystal that really has none."], "caution": "The crystal's structure or ground state is in some doubt; see the notes after the results.", "structure": {"cell": {"a": 3.928, "c": 14.02}, "sites": [["K", "2a", 0, 0, 0], ["Fe", "4d", 0, 0.5, 0.25], ["As", "4e", 0, 0, 0.3516]], "relaxed_in": "r²SCAN", "starting_structure": "a calculated one from the Materials Project"}, "values": {"sites": {"K": {"Vzz_1e21_V_per_m2": -0.99, "asymmetry": 0.04, "isotope": "39K", "quadrupole_coupling_size_MHz": 1.44, "highest_NQR_line_MHz": 0.722}, "Fe": {"Vzz_1e21_V_per_m2": 5.88, "asymmetry": 0.03}, "As": {"Vzz_1e21_V_per_m2": 3.95, "asymmetry": 0.3, "isotope": "75As", "quadrupole_coupling_size_MHz": 29.7, "highest_NQR_line_MHz": 15.1}}}, "ground_state": {"method": "r²SCAN", "program": "dft", "energy_above_hull_meV_per_atom": 0, "magnetic_order": "antiferromagnetic"}, "notes_on_the_results": {"notes": ["By Löwdin's projections, As's p orbital along the axis of Vzz holds 1.35 electrons, and the two across it 1.42 each on average. These counts move charge from anions to cations, so they compare only between sites with like neighbours, and to about 0.03 electron. In our tests an imbalance of under 0.2 electron followed the gradient poorly.", "The gradients are those of the magnetic state, whose order, uneven filling of the orbitals or slight distortion can give a site a gradient or an asymmetry that the structure's symmetry forbids. Where it makes a site's atoms differ, the largest is given. Vzz runs from −3.64 to +3.95 at As and from −0.99 to +0.95 at K. An NQR line leaves out the hyperfine field of that order, which would split it.", "The remaining notes are on the crystal's structure and ground state.", "In its magnetic order, a distortion strains the crystal by up to 1.7% and shifts atoms by up to 0.06 Å, which is averaged out in the structure that is given."]}, "run_times": {"this_property": ["r²SCAN single point with electric field gradients (20 atoms, 120 k-points, spin-polarised): 19 s on 16 vCPUs (AMD EPYC).", "r²SCAN single point (20 atoms, 120 k-points, spin-polarised): 29 s on 16 vCPUs (AMD EPYC).", "Together these used 13 vCPU-minutes."]}}